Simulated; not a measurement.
{"defect": "interstitial H", "place": "2.6 Å into the Al₀.₂₅Ga₀.₇₅N from interface 2, the N face, (000-1), of Al₀.₂₅Ga₀.₇₅N under SiO₂", "stack": "SiO₂ on the polar faces of Al₀.₂₅Ga₀.₇₅N", "series": ["interstitial H in a stack of SiO₂ on the polar faces of Al₀.₂₅Ga₀.₇₅N, by its depth at interface 2, the N face, (000-1), of Al₀.₂₅Ga₀.₇₅N under SiO₂"], "model": "The clean cell has 266 atoms and is 11.5 × 11.5 Å in the plane. It repeats 12 Å of Al₀.₂₅Ga₀.₇₅N and 13 Å of amorphous SiO₂, with no vacuum. In the plane the Al₀.₂₅Ga₀.₇₅N has r²SCAN's lattice constant of GaN (a = 3.184 Å). About a quarter of each plane's cations are Al, at random, but its band edges are an ordered alloy's. The film is one small, fully bonded network of about 2.3 g/cm³, which stands in for the glass. Interface 1 has nine Ga–O and three Al–O bonds to the film. Interface 2 has seven N–Si and four N–Ga bonds to the film, with four Ga atoms in the film beside it. Both faces' bonding was chosen by counting electrons, to fill every bond and to offset the crystal's polarisation. The cell has one threefold Al atom and three threefold O atoms. The cell began with the bonds of a model of SiO₂ on the polar faces of GaN. That is one of 48 networks that were annealed by switching bonds under a model of springs, with six H atoms on chosen sorts of site. The learned potential PET-MAD relaxed the lowest, and r²SCAN chose among eight for a low energy, a clean gap, a small field in the channel and a usual density. The cell was aged until 47 anneals and pushes with PET-MAD proposed nothing that r²SCAN put 0.01 eV lower. r²SCAN then relaxed its atoms and its period. A real interface has many local structures, and this is only one.", "method": "Plane-wave PAW DFT in our DFT code, with waves that fade out about a cutoff of 510 eV and end at 561, the one k-point (¼, ¼, ¼) and 0.01 eV of Gaussian smearing. The meta-GGA r²SCAN and the screened hybrid HSE06 each relaxed all the atoms, at a fixed lattice. The learned potential PET-MAD, which knows no charge, relaxed 112 starts near this site and proposed 32 forms. Rough neutral single points, and then the relaxed states' orbitals, suggested which charges could be stable with the Fermi level between about -0.3 and 4.0 eV on HSE06's scale below. No charge past ±4 was tried, nor past ±2 in a cell that differs from the clean one only by an O atom or an added H. r²SCAN relaxed the likeliest forms, and some that were built by rule, with the charge +1, 0 or −1. In each charge that it held, it also relaxed any new form among the lowest two that another learned potential found from those forms and 32 or more distortions. That search had two rounds, whose starts and forms are counted together, repeats included. The second had more and other distortions, and handed up to twice as many forms to r²SCAN. HSE06 relaxed the lowest of them and further starts, with the charge +1, 0 or −1. Each charge's lowest state was then solved again, in every functional, with a free spin and a search for lower electronic states. A charge counts only if it stays at the defect. Its periodic images are removed by this study's own solution of Komsa and Pasquarello's model, with a Gaussian charge and a fitted dipole between layers of calculated permittivity, lined up at the far atoms. As a check, HSE06 relaxed each state again in a cell of twice the area, without that search. A layer's band edges are calculated apart, in the same functional on a k-mesh, and lined up by the potential at its inner atoms. They are the bulk material's, and lack a thin layer's confinement, though a monolayer's are those of the lone sheet. A crystal's have r²SCAN's shift from spin–orbit coupling, which nothing else has, and a glass's lie in the tails of its bands. No energy has vibrations or temperature.", "known_errors": "Against 10 measured levels of dangling bonds at Si and SiC under SiO₂, HSE06 was 0.58 eV off on average (28% of the gap). That failed our check, as it did no better between like cases than predicting no change. On Si its +1/0 levels were on average 0.31 eV too low (28%), and its 0/−1 levels 0.13 eV too high (12%). On SiC those of a C adatom over a second-layer C, which may not be the measured centre, were 2.01 eV too high (62%). On the hollow site, which was tried afterwards, its +1/0 level was 0.43 eV too low (13%), and its 0/−1 level 0.92 eV too high (28%). Against 46 measured levels of main-group defects in bulk crystals, placed in the middle of such stacks' channels, HSE06 gave a value for 43, and was 0.13 eV off on average (7% of the gap). That missed our marks, but beat predicting no change between like cases. Against 24 measured levels of transition metals placed likewise, HSE06 was 0.18 eV off on average (13% of the gap). That passed our check. Against 9 measured levels in insulators, which are less surely assigned, HSE06 gave a value for 7, and was 0.54 eV off on average (8% of the insulator's calculated gap), mostly too low. That missed our marks, but beat predicting no change between like cases. Against 36 measured valence offsets at insulators, HSE06 was 0.73 eV off on average (36% of their size), mostly too low. That missed our marks, but beat predicting no change between like cases. HSE06's isotropic hyperfine couplings were a median of 22% from 9 measured ones. That missed our marks, but beat predicting no change between like cases. This stack's HSE06 barrier for holes from Al₀.₂₅Ga₀.₇₅N into amorphous SiO₂, at its (0001) face, is 2.27 eV (70%) under one laboratory's measurement. A 4×4 k-mesh moved r²SCAN's formation energies of seven defects by up to 0.03 eV (about 1%) in a stack on Si that is 12 Å wide, and a Si vacancy's by 0.18 eV (about 5%) in one of 11 Å. The search for forms had one round unless the method says two, and it can miss a lower one, above all in a glass. After one round, a harder search put some charge over 0.1 eV lower in r²SCAN in 18 of 70 random defects, by 0.55 eV on average (19% of those formation energies) and up to 1.3. After two, a third round did so in 8 of 50 others, by 0.47 eV on average (23% of those formation energies) and up to 1.0. A state with fewer than two unpaired electrons had our DFT code's light search for lower electronic states, and its standard one lowered none of 180 such states. In 139 defects, VASP's r²SCAN levels on the same structures differed by 0.02 eV on average (0.8% of the first layer's HSE06 gap).", "notes": ["In charge −1 the atoms ended in different forms in HSE06 and r²SCAN, so part of their difference is one of structure.", "In HSE06's charge 0 the H is no atom or hydride, but still a proton on an anion, and each electron beyond charge +1 lies on the stack's own atoms beside it.", "In charge −1 it lies 4.5 Å into the Al₀.₂₅Ga₀.₇₅N from interface 2, the N face, (000-1), of Al₀.₂₅Ga₀.₇₅N under SiO₂.", "At a level outside the gap of Al₀.₂₅Ga₀.₇₅N, one of the two charges would in time give its carrier to those bands. It stays at the defect here, since this thin cell's gap is wider or its own atoms hold it."], "conventions": "Edges, levels and orbitals count from each functional's own valence edge of Al₀.₂₅Ga₀.₇₅N, where that layer comes nearest to the defect. A formation energy has the Fermi level there, and exchanges atoms with H₂ molecules. Atoms keep their numbers in the clean stack. The near atoms' places count from the defect's centre, with z across the layers. Each is at its periodic image nearest that, so a bond may cross the cell's edge. An IAO charge is an atom's charge in our DFT code's intrinsic atomic orbitals. A distortion includes any shift of whole layers against each other, which so small a cell can exaggerate.", "band_edges_eV": {"HSE06": {"Al₀.₂₅Ga₀.₇₅N": {"valence": 0.0, "conduction": 3.72}, "amorphous SiO₂": {"valence": -0.91, "conduction": 6.56}}, "HISS": {"Al₀.₂₅Ga₀.₇₅N": {"valence": 0.0, "conduction": 4.6}, "amorphous SiO₂": {"valence": -1.12, "conduction": 7.43}}, "TASK": {"Al₀.₂₅Ga₀.₇₅N": {"valence": 0.0, "conduction": 3.68}, "amorphous SiO₂": {"valence": -0.75, "conduction": 7.75}}, "r²SCAN": {"Al₀.₂₅Ga₀.₇₅N": {"valence": 0.0, "conduction": 2.9}, "amorphous SiO₂": {"valence": -0.61, "conduction": 5.75}}, "G₀W₀ from HSE06, in the bulk crystal, on HSE06's scale, with no like correction to the defect's levels": {"known_error": "G₀W₀'s edges aren't shown to be better than the hybrids'. It has no vertex terms or vibrations, its gap of Si is 1.41 eV, or 26% over the 1.12 measured at room temperature, and a start from r²SCAN made seven crystals' gaps 6 to 15% narrower.", "Al₀.₂₅Ga₀.₇₅N": {"valence": -0.83, "conduction": 3.65}}}, "lowest held charges as the Fermi level rises through the gap of Al₀.₂₅Ga₀.₇₅N": {"HSE06": ["+1", "−1"], "HISS": ["+1", "−1"], "TASK": ["+1", "−1"], "r²SCAN": ["+1", "−1"]}, "charge_transition_levels": [{"charges": "+1/0", "eV": {"HSE06": 3.82, "HISS": 4.34, "TASK": 3.53, "r²SCAN": 3.16}, "against Al₀.₂₅Ga₀.₇₅N": {"over the conduction edge": ["HSE06", "r²SCAN"], "in the gap": ["HISS", "TASK"]}, "in_HSE06": {"both_charges_can_be_the_lowest": false, "mass_weighted_distortion_angstrom_root_u": 2.9, "from the edges of Al₀.₂₅Ga₀.₇₅N, eV": {"over_valence": 3.82, "under_conduction": -0.1}, "from the edges of amorphous SiO₂, eV": {"over_valence": 4.73, "under_conduction": 2.74}, "at the fixed atoms of charge 0": {"vertical_level_eV": 2.66, "relaxation_energy_eV": 1.16}, "eV in a cell of twice the area": 3.77}}, {"charges": "+1/−1", "eV": {"HSE06": 3.12, "HISS": 3.55, "TASK": 2.68, "r²SCAN": 2.52}, "against Al₀.₂₅Ga₀.₇₅N": {"in the gap": ["HSE06", "HISS", "TASK", "r²SCAN"]}, "in_HSE06": {"both_charges_can_be_the_lowest": true, "mass_weighted_distortion_angstrom_root_u": 9.5, "note": "The two charges differ in their bonds, so the distortion and any relaxation energy include that rebonding, which may have a barrier.", "from the edges of Al₀.₂₅Ga₀.₇₅N, eV": {"over_valence": 3.12, "under_conduction": 0.6}, "from the edges of amorphous SiO₂, eV": {"over_valence": 4.03, "under_conduction": 3.44}, "eV in a cell of twice the area": 3.11}}, {"charges": "0/−1", "eV": {"HSE06": 2.42, "HISS": 2.76, "TASK": 1.84, "r²SCAN": 1.88}, "against Al₀.₂₅Ga₀.₇₅N": {"in the gap": ["HSE06", "HISS", "TASK", "r²SCAN"]}, "in_HSE06": {"both_charges_can_be_the_lowest": false, "mass_weighted_distortion_angstrom_root_u": 8.0, "note": "The two charges differ in their bonds, so the distortion and any relaxation energy include that rebonding, which may have a barrier.", "from the edges of Al₀.₂₅Ga₀.₇₅N, eV": {"over_valence": 2.42, "under_conduction": 1.3}, "from the edges of amorphous SiO₂, eV": {"over_valence": 3.33, "under_conduction": 4.15}, "at the fixed atoms of charge −1": {"vertical_level_eV": 0.68, "relaxation_energy_eV": 1.74}, "eV in a cell of twice the area": 2.45}}], "U = E(q+1) + E(q−1) − 2E(q), in eV, by q": {"0": {"HSE06": -1.4, "HISS": -1.59, "TASK": -1.69, "r²SCAN": -1.28}}, "charge_states": [{"charge": "+1", "formation_energy_eV": {"HSE06": -1.64, "HISS": -2.02, "r²SCAN": -1.04}, "in_HSE06": {"net_spin_moment_mu_B": 0, "atoms": [{"atom": "H267", "bonds_angstrom": {"N39": 1.013}, "iao_charge": 0.25}, {"atom": "Ga24", "bonds_angstrom": {"N12": 1.889, "N6": 1.921, "O160": 2.009, "N11": 2.009}, "bond_angles_degrees": [79.3, 88.5, 114.9, 116.3, 119.0, 122.9], "iao_charge": 0.88, "iao_charge_in_the_clean_stack": 0.83}, {"atom": "N39", "bonds_angstrom": {"H267": 1.013, "Al51": 1.912, "Al56": 1.916, "Ga57": 1.98}, "bond_angles_degrees": [102.2, 103.2, 108.5, 112.7, 113.6, 115.2], "iao_charge": -0.9, "iao_charge_in_the_clean_stack": -0.95}], "new_bonds_angstrom": {"Ga24–O160": 2.01, "N39–H267": 1.01}, "broken_bonds_angstrom": {"Ga24–N39": 3.15}, "largest_move_of_a_host_atom_angstrom": {"within 5 Å": 0.89, "beyond": 0.19}, "included_correction_for_periodic_images_eV": 0.1, "near_atoms_angstrom": {"H267": [0.16, -0.03, -0.12], "N39": [0.09, -0.05, 0.89], "Al51": [-1.7, -0.52, 1.36], "Ga24": [0.03, 0.1, -2.25], "Ga57": [0.54, 1.81, 1.41], "Al56": [1.43, -1.33, 1.37], "N11": [1.37, -1.37, -1.94], "N12": [0.59, 1.89, -2.06], "N6": [-1.81, -0.42, -2.3], "N37": [-2.93, 0.71, 0.6], "N36": [-2.07, -2.24, 0.65], "N32": [-0.76, 3.05, 0.7], "N38": [0.96, -3.05, 0.7], "N42": [3.11, -0.79, 0.67], "N34": [2.28, 2.29, 0.72], "Al22": [-3.0, 0.8, -1.31], "Ga21": [-2.14, -2.24, -1.34], "O160": [0.97, 0.05, -4.03]}}, "change of HSE06's formation energy in a cell of twice the area, eV": 0.04, "higher_forms_without_the_electronic_search": {"r²SCAN": [{"eV_higher": 0.77, "net_spin_moment_mu_B": 0, "new_bonds_angstrom": {"N39–H267": 1.02, "Ga57–H267": 1.92}, "broken_bonds_angstrom": {"N39–Ga57": 2.7}}, {"eV_higher": 0.96, "net_spin_moment_mu_B": 0, "new_bonds_angstrom": {"N36–H267": 1.04}}, {"eV_higher": 1.14, "net_spin_moment_mu_B": 0, "new_bonds_angstrom": {"N38–H267": 1.04}}]}}, {"charge": "0", "formation_energy_eV": {"HSE06": 2.18, "HISS": 2.33, "r²SCAN": 2.12}, "in_HSE06": {"net_spin_moment_mu_B": 1, "atoms": [{"atom": "H267", "bonds_angstrom": {"N39": 1.051}, "iao_charge": 0.21}, {"atom": "Ga24", "bonds_angstrom": {"N12": 1.955, "N6": 1.998, "N11": 2.078, "O160": 2.299}, "bond_angles_degrees": [72.5, 78.9, 102.3, 115.5, 118.1, 123.8], "iao_charge": 0.63, "iao_charge_in_the_clean_stack": 0.83}, {"atom": "N39", "bonds_angstrom": {"H267": 1.051, "Al56": 1.881, "Al51": 1.89, "Ga57": 1.95}, "bond_angles_degrees": [96.4, 99.6, 106.0, 115.1, 116.5, 118.2], "iao_charge": -0.94, "iao_charge_in_the_clean_stack": -0.95}], "new_bonds_angstrom": {"Ga24–O160": 2.3, "N39–H267": 1.05}, "broken_bonds_angstrom": {"Ga24–N39": 3.02}, "largest_move_of_a_host_atom_angstrom": {"within 5 Å": 0.61, "beyond": 0.26}, "hirshfeld_spins": {"Ga24": 0.28, "N39": 0.12, "N6": 0.1, "N12": 0.1}, "hyperfine_couplings_MHz": [{"atom": "Ga24", "isotope": "Ga-69", "isotropic": 1786.2, "principal_values": [1706.1, 1706.8, 1945.5]}, {"atom": "N6", "isotope": "N-14", "isotropic": 69.3, "principal_values": [64.7, 64.9, 78.4]}, {"atom": "N39", "isotope": "N-14", "isotropic": 54.9, "principal_values": [48.3, 48.4, 67.9]}, {"atom": "H267", "isotope": "H-1", "isotropic": -35.8, "principal_values": [-67.4, -67.0, 27.0]}], "localised_orbitals": [{"eV": 3.04, "spin": "up", "filling": 1.0, "share_on_the_near_atoms": 0.83, "largest_shares": {"H267": 0.21, "Ga24": 0.2, "N12": 0.1, "N6": 0.1}}], "included_correction_for_periodic_images_eV": 0.0, "near_atoms_angstrom": {"H267": [0.0, 0.0, 0.0], "N39": [0.09, -0.05, 1.05], "Ga24": [-0.01, 0.12, -1.96], "Al51": [-1.7, -0.53, 1.39], "Ga57": [0.54, 1.81, 1.43], "Al56": [1.43, -1.33, 1.39], "N11": [1.41, -1.4, -1.93], "N12": [0.62, 1.96, -2.13], "N6": [-1.88, -0.46, -2.37], "N37": [-2.93, 0.7, 0.62], "N36": [-2.07, -2.24, 0.66], "N32": [-0.75, 3.05, 0.71], "N38": [0.97, -3.05, 0.71], "N42": [3.11, -0.79, 0.68], "N34": [2.28, 2.29, 0.72], "Al22": [-2.96, 0.77, -1.31], "Ga21": [-2.13, -2.21, -1.36], "O160": [0.99, 0.06, -4.03]}}, "change of HSE06's formation energy in a cell of twice the area, eV": 0.0, "higher_forms_without_the_electronic_search": {"r²SCAN": [{"eV_higher": 0.64, "net_spin_moment_mu_B": 1, "new_bonds_angstrom": {"Ga24–H267": 1.91}}, {"eV_higher": 0.71, "net_spin_moment_mu_B": 1, "new_bonds_angstrom": {"Ga21–H267": 1.91}}]}}, {"charge": "−1", "formation_energy_eV": {"HSE06": 4.6, "HISS": 5.08, "r²SCAN": 4.0}, "in_HSE06": {"net_spin_moment_mu_B": 0, "atoms": [{"atom": "H267", "bonds_angstrom": {"Al50": 1.755, "Al56": 1.76, "Al51": 1.778}, "bond_angles_degrees": [109.1, 109.5, 109.6], "iao_charge": -0.3}], "new_bonds_angstrom": {"Al50–H267": 1.75, "Al51–H267": 1.78, "Al56–H267": 1.76}, "largest_move_of_a_host_atom_angstrom": {"within 5 Å": 0.15, "beyond": 0.1}, "localised_orbitals": [{"eV": 1.07, "spin": "both", "filling": 1.0, "share_on_the_near_atoms": 0.8, "largest_shares": {"H267": 0.33, "N36": 0.09, "N39": 0.09, "N38": 0.07}}], "included_correction_for_periodic_images_eV": 0.08, "near_atoms_angstrom": {"N39": [0.05, 0.05, 0.54], "Ga24": [0.03, 0.05, -1.41], "Al51": [-1.59, -0.61, 1.31], "Al56": [1.21, -1.32, 1.3], "Ga57": [0.5, 1.77, 1.3], "H267": [-0.38, -1.77, 1.91], "N11": [1.35, -1.34, -1.93], "N12": [0.56, 1.81, -2.03], "N6": [-1.78, -0.43, -2.17], "N37": [-2.94, 0.68, 0.64], "N42": [3.03, -0.8, 0.68], "N36": [-2.19, -2.28, 0.58], "N32": [-0.79, 3.09, 0.7], "N34": [2.27, 2.3, 0.71], "N38": [1.0, -3.11, 0.61], "Al22": [-3.0, 0.78, -1.27], "Ga21": [-2.17, -2.24, -1.36], "Al50": [-0.78, -3.38, 1.34]}}, "change of HSE06's formation energy in a cell of twice the area, eV": 0.03, "higher_forms_without_the_electronic_search": {"r²SCAN": [{"eV_higher": 0.16, "net_spin_moment_mu_B": 0, "new_bonds_angstrom": {"Ga21–H267": 1.73, "Al23–H267": 1.88, "Ga24–H267": 1.79}}, {"eV_higher": 0.29, "net_spin_moment_mu_B": 0, "new_bonds_angstrom": {"Ga21–H267": 1.7, "Al22–H267": 1.73}}, {"eV_higher": 0.39, "net_spin_moment_mu_B": 0, "new_bonds_angstrom": {"Ga19–H267": 1.81, "Ga24–H267": 1.85, "Ga27–H267": 1.75}}, {"eV_higher": 0.83, "net_spin_moment_mu_B": 0, "new_bonds_angstrom": {"Ga18–H267": 1.8, "Ga20–H267": 1.95, "Al23–H267": 1.69}}, {"eV_higher": 1.37, "net_spin_moment_mu_B": 0, "new_bonds_angstrom": {"Ga24–H267": 1.82, "N39–H267": 1.11}, "broken_bonds_angstrom": {"Ga24–N39": 2.92}}, {"eV_higher": 2.21, "net_spin_moment_mu_B": 0, "new_bonds_angstrom": {"N39–H267": 1.08, "Ga57–H267": 1.8}, "broken_bonds_angstrom": {"N39–Ga57": 2.87}}]}}], "agreement_of_the_functionals": {"formation_energies_of_one_sign": "3 of 3"}, "run_times": ["r²SCAN relaxation in our DFT code (266 atoms): 43 s on 16 vCPUs (AMD EPYC).", "search of the defect's forms with the learned potential PET-MAD, 2 runs (267 atoms): 388 to 503 s each on 16 vCPUs (Intel Xeon).", "r²SCAN single point with a search for lower states in our DFT code (266 atoms): 146 s on 16 vCPUs (AMD EPYC).", "r²SCAN rough single points on the proposed forms in our DFT code, 7 runs (267 atoms): 94 to 308 s each on 16 vCPUs (AMD EPYC, AMD EPYC 9755, Intel Xeon, Intel Xeon 6975P-C).", "r²SCAN relaxation in our DFT code, 26 runs (266 to 267 atoms): 12 to 27 s each on one H100.", "relaxations with a learned potential, and not DFT, 6 runs (267 atoms): 9 to 21 s each on one shared H100.", "r²SCAN single point with a search for lower states in our DFT code, 3 runs (267 atoms): 15 to 19 s each on one H100.", "HSE06 relaxation in our DFT code, 8 runs (266 to 533 atoms): 17 to 91 s each on one H100.", "HSE06 single point with a search for lower states in our DFT code (266 atoms): 35 s on one H200.", "HSE06 single point with a search for lower states in our DFT code, 5 runs (267 atoms): 38 to 46 s each on one H100.", "HISS single point with a search for lower states in our DFT code, 4 runs (266 to 267 atoms): 53 to 73 s each on one H100.", "TASK single point with a search for lower states in our DFT code, 3 runs (267 atoms): 13 to 17 s each on one H100.", "TASK single point with a search for lower states in our DFT code (266 atoms): 122 s on 16 vCPUs (AMD EPYC).", "HSE06 relaxation in our DFT code (532 atoms): 41 s on one H200."]}